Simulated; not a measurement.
{"formula": "LaAuH", "space_group": "P4/nmm", "property": "Mössbauer parameters", "of": {"nucleus": "197Au"}, "method": {"name": "r²SCAN", "program": "dft", "known_error": "Those of linear gold(I) were 11 to 38% too small, and those of square-planar gold(III) up to 1.9 mm/s off, most of all where the measured one is near zero."}, "notes": ["Spin–orbit coupling is left out, which can move the gradients at and beside Au. In our tests it moved some heavy elements' by next to nothing, and Bi's in Bi₂Se₃ by over half.", "The line was fitted to shifts from −1.47 to +2.45 mm/s, so one outside that range may be further off."], "values": {"sites": {"Au": {"isomer_shift_mm_per_s": null, "quadrupole_splitting_mm_per_s": -0.51, "Vzz_1e21_V_per_m2": -4.79, "asymmetry": 0, "Vzz_axis": "along c (towards a neighbouring La)"}}}, "structure": {"origin_choice": 2, "cell": {"a": 3.958, "c": 7.432}, "sites": [["La", "2c", 0.25, 0.25, 0.1915], ["Au", "2c", 0.25, 0.25, 0.611], ["H", "2a", 0.75, 0.25, 0]], "relaxed_in": "r²SCAN", "starting_structure": "a calculated one from the Open Quantum Materials Database"}, "ground_state": {"method": "r²SCAN", "program": "dft", "energy_above_hull_meV_per_atom": 0, "magnetic_order": "none"}, "notes_on_the_results": {"notes": ["The parameters are for atoms at rest. Velocities are for the γ ray of 77.3 keV. The splitting has the sign of eQVzz, for the ground level's tabulated quadrupole moment Q of +547 mb (Stone, IAEA, INDC(NDS)-0833, 2021).", "At Au the isomer shift comes out as +7.01 mm/s.", "At Au, a coarser mesh of k-points changes the quadrupole splitting by 0.07 mm/s.", "By Löwdin's projections in the DFT code, Au's d orbitals hold 9.62 electrons, and dxy + dx²−y² − (dxz + dyz)/2 − dz² is +0.01, with z along the axis of Vzz. These counts move charge from anions to cations, so they compare only between sites with like neighbours, and to about 0.03 electron. A positive imbalance makes Vzz more positive, but uneven p orbitals, which aren't counted, often outweigh it.", "The isomer shift is against a source in Pt, from the density at the nucleus by a straight line that is fitted to the measured shifts of 12 sites. It misses those by nearly a fifth of their range, so the shift isn't given as a value."]}, "run_times": {"this_property": ["r²SCAN single point with electric field gradients (6 atoms, 3,388 k-points): 50 s on 4 vCPUs (Intel Xeon).", "r²SCAN single point with electric field gradients on a coarser k-mesh as a check (6 atoms, 1,536 k-points): 59 s on 4 vCPUs (Intel Xeon).", "r²SCAN single point (6 atoms, 810 k-points): 7 s on 4 vCPUs (AMD EPYC).", "Together these used 7.7 vCPU-minutes."]}}